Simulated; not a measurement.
{"formula": "HfCoZn2", "space_group": "Pmmn", "property": "altermagnetism and spin splitting", "method": {"name": "r²SCAN", "program": "dft", "known_error": "Its classing of a given order agreed with a second analysis for all 137 antiferromagnets in our tests, so it is as sure as the calculated order and structure."}, "notes": ["In the calculated order, spins are opposed in all of the Co–Co pairs at 3.98 Å and in none at 4.32 Å. The real crystal's pattern can be another.", "The values leave out spin–orbit coupling.", "The remaining notes are on the crystal's structure and ground state.", "r²SCAN puts the magnetic metals Cr, Fe and Co too low in energy beside many of their compounds, so one that has been made can seem unstable, most of all where that element is among its competing phases."], "caution": "The crystal's structure or ground state is in some doubt; see the notes after the results.", "values": {"is_altermagnet": false, "largest_spin_moment_within_a_sphere_μB": 1.22}, "structure": {"origin_choice": 2, "cell": {"a": 4.316, "b": 5.551, "c": 4.869}, "sites": [["Hf", "2a", 0.25, 0.25, 0.1149], ["Co", "2b", 0.25, 0.75, 0.1908], ["Zn", "4e", 0.25, 0.5044, 0.6389]], "relaxed_in": "r²SCAN", "starting_structure": "a guess, made by putting other elements into a known structure and scaling its cell"}, "ground_state": {"method": "r²SCAN", "program": "dft", "energy_above_hull_meV_per_atom": 61, "magnetic_order": "antiferromagnetic"}, "notes_on_the_results": {"notes": ["It isn't an altermagnet, since a translation takes one spin's atoms to the other's, which makes the two spins' bands the same at every k-point. None of the orders that were searched is one.", "The remaining notes are on the crystal's structure and ground state.", "Started from a learned potential's guess instead, DFT relaxes the crystal into another form, with space group Pmmn and 14.88 Å³ per atom, which is 11 meV per atom lower, and which the energy above the hull doesn't count.", "Only some starts reach its moments, and DFT often gives such a metal moments that the real one lacks, so this one's may not be real."]}}